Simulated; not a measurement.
{"formula": "TbCu(SO4)(OH)3", "space_group": "Pnma", "property": "band gap and magnetic moments under pressure", "method": {"name": "r²SCAN, from cells of slightly less and more volume with the shape and atoms relaxed, at 0 K", "program": "our DFT code", "known_error": "In our tests of r²SCAN on nine mostly stiff crystals without moments, the gap's dE/d ln V was on average 1.0 eV from the measured one and its dE/dP 7 meV per GPa, though a soft crystal's error per GPa can be many times that, and those tests say nothing of a magnet's slopes; none of those tests used our PAW files with 4f in the core."}, "notes": ["With 4f held in the core, the band edges are those of the other electrons, and the real crystal may have a 4f level between them.", "The remaining notes are on the crystal's structure and ground state.", "Tb is calculated as trivalent, with its 4f electrons held in the core, so their moment and levels are left out. Its PAW file is pslibrary's, regenerated with an added f projector that was set by agreement with VASP.", "Tb's filled 4f level can really lie above the anions' bands, and narrow the gap greatly.", "r²SCAN can choose the wrong magnetic order, or give one to a crystal that really has none."], "caution": "Some of these results are doubtful; see the notes after them.", "values": {"gap_slope_with_pressure_meV_per_GPa": 8.3, "gap_slope_with_log_volume_eV": -0.71, "least_direct_gap_slope_with_log_volume_eV": -2.07, "log_moment_slope_with_log_volume": -0.01, "hydrostatic_bulk_modulus_GPa": 85.0}, "structure": {"cell": {"a": 14.09, "b": 6.174, "c": 6.322}, "sites": [["Tb", "4c", 0.081, 0.25, 0.4356], ["Cu", "4a", 0, 0, 0], ["H", "4c", 0.1325, 0.25, -0.0414], ["H", "8d", 0.1012, 0.5719, 0.719], ["S", "4c", 0.3064, 0.25, 0.7312], ["O", "4c", 0.0801, 0.25, 0.0591], ["O", "4c", 0.2021, 0.25, 0.6988], ["O", "4c", 0.3575, 0.25, 0.5284], ["O", "8d", 0.0383, 0.512, 0.6999], ["O", "8d", 0.169, 0.5556, 0.3569]], "relaxed_in": "r²SCAN", "starting_structure": "a measured one from the Crystallography Open Database"}, "ground_state": {"method": "r²SCAN", "program": "our DFT code", "energy_above_hull_meV_per_atom": 2, "band_gap_eV": 1.67, "magnetic_order_without_4f_moments": "ferromagnetic", "kind_of_order_is_decided_in_this_method": false}, "notes_on_the_results": {"notes": ["With 2% less and more volume (steps of 0.02 in ln V), and the shape and atoms relaxed, in the same magnetic order, the pressure changes by +1.79 and −1.61 GPa, which is a bulk modulus of 85.0 GPa. Each 1% of volume changes a by 0.41%, b by 0.24% and c by 0.35%.", "The r²SCAN gap changes by +14 meV when squeezed and by −14 meV when stretched, so dE/d ln V is −0.71 eV and dE/dP is 8.3 meV per GPa.", "The least direct gap changes by +40 meV when squeezed and by −43 meV when stretched, so its dE/d ln V is −2.07 eV and its dE/dP is 24.4 meV per GPa.", "The integral of the spin density's size, which is 0.09 μB per atom, changes by +0.01% when squeezed and by −0.02% when stretched, so d ln m/d ln V is −0.01. The net moment doesn't change.", "A slope of under 1 eV in the volume is within the method's error, so even its sign is unsure.", "The remaining notes are on the crystal's structure and ground state.", "The magnetic order is undecided, since the lowest states are too close to rank with confidence.", "Without a U, the gap in r²SCAN of a compound with moments on an open d shell can be several times too narrow."]}, "run_times": {"this_property": ["Our DFT code, r²SCAN relaxation in a fixed cell, 6 runs (52 atoms, 72 k-points, spin-polarised): from 38 s (4 steps) to 3.8 min (6 steps) on 16 vCPUs, summing to 9.9 min.", "Our DFT code, r²SCAN single point with band energies, 3 runs (52 atoms, 72 k-points, spin-polarised): from 26 s (bands at 29 k-points) to 50 s (bands at 27 k-points) on 16 vCPUs, summing to 2.0 min.", "Together these used 3.2 vCPU-hours."]}}